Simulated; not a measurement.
{"formula": "Ca4AsPO", "space_group": "I4mm", "property": "point defect", "of": {"defect": "Ca vacancy", "site": ["Ca", "4b", 0, 0.5, 0.1679]}, "method": {"name": "DD-RSH-CAM supercell at one k-point, with the atoms held where r²SCAN left them after a search in PBEsol, and corrected for its size", "program": "VASP 6.6.1, with our DFT code for the band gap and the permittivities, and pydefect 0.10.1 for the correction"}, "notes": ["At a charge of 0 or above, the vacancy's holes can bond the anions around it in many ways. So further starting structures brought those anions together, or moved one towards the empty site. The most promising new structures, if any, were also relaxed in r²SCAN, and count where it finds them clearly lower. A still lower one isn't ruled out.", "In our tests on nine oxides of Zn, Cd or main-group metals, DD-RSH-CAM's gap was always wider than the measured one, by 0.7 eV on average. So this gap may be too wide, and levels may lie nearer one edge or both than is given.", "The remaining notes are on the crystal's structure and ground state.", "The gap in r²SCAN is typically 20 to 30% too narrow, by our tests."], "caution": "Some of these results are doubtful; see the notes after them.", "values": {"host_band_gap_eV": 2.34, "stable_charges": null, "transition_levels": [{"charges": "+4/-2", "above_valence_band_eV": null, "below_conduction_band_eV": null}]}, "structure": {"cell": {"a": 4.508, "c": 15.245}, "sites": [["Ca", "2a", 0, 0, 0], ["Ca", "2a", 0, 0, 0.3455], ["Ca", "4b", 0, 0.5, 0.1679], ["As", "2a", 0, 0, 0.8071], ["P", "2a", 0, 0, 0.5342], ["O", "2a", 0, 0, 0.164]], "relaxed_in": "r²SCAN", "starting_structure": "a calculated one from the Alexandria database"}, "ground_state": {"method": "r²SCAN", "program": "our DFT code", "energy_above_hull_meV_per_atom": 1, "magnetic_order": "none"}, "notes_on_the_results": {"notes": ["Charges from +4 to −2 were calculated, in a supercell of 49 atoms whose images lie 10.1 Å apart. There, at one mean-value k-point, away from Γ, VASP relaxed 38 defect structures with PBEsol, and then, with r²SCAN, the best at each charge that the defect held. A relaxation stops, often at its first step in the second functional, once it is predicted to gain under 4 meV more in the first or 8 meV in the second, and that gain is counted. One that runs out of steps may have up to 50 meV left. The size correction (after Kumagai and Oba) uses a static permittivity of 21 to 24 by axis. Of three sites it is on the one that is lowest at a charge of −2, by 0.35 and 0.54 eV in PBEsol. Its other charges were started only there, and on another site its levels may differ.", "VASP then ran DD-RSH-CAM on eight of the defect's structures and on the perfect cell, with the atoms held. Those are the states that were stable in r²SCAN or might become so, and the hybrid hasn't tested any other charge. The valence-band top is the perfect cell's highest level, moved by r²SCAN's step from its k-point to the true top, and the gap of 2.3 eV is DD-RSH-CAM's by our DFT code. DD-RSH-CAM's share of exact exchange falls from 100% at short range to 15% at long range, which is the inverse of the crystal's electronic permittivity, and is half way between at 0.4 Å.", "As the Fermi level rises through the gap, the defect's charge seems to go from +4 to −2. (+4/−2) isn't settled: at a charge of 0, its hole might trap itself in so polar a crystal, and no distortion that would trap it was calculated. The charge of +4 may not be stable at all, since the state at a charge of 0 may lie lower.", "Counting from the valence-band top, the study from r²SCAN's energies, in HSE06's gap of 2.0 eV, has (0/−1) not settled; (−1/−2) shallow, about 0.064 eV from the valence-band top by a hydrogen-like model.", "At a charge of −2, its 2 nearest O (at first 2.26 Å away) move by under 0.05 Å on average. At a charge of +4, one P atom nearby moves 3.2 Å, into the empty site, and then has 1 O at 1.72 Å, 1 P at 2.27 Å and 1 As at 2.54 Å.", "At a charge of +3, DD-RSH-CAM leaves a force of 0.9 eV/Å, net of any in the perfect cell, on an atom of a localised state that misses being stable by 0.02 eV, so that state might gain up to some tenths of an eV by relaxing.", "These further numbers aren't settled. Another state at a charge of −1 isn't counted, since some of the charge is in a band. If it is counted, then by DD-RSH-CAM's own states, at +4, +3, +2, +1, 0, −1 and −2, (0/−1) lies 0.24 eV inside the valence band, (+4/−1) lies 0.19 eV above the valence-band top and (−1/−2) lies 0.28 eV above the valence-band top. The energy of so spread a hole depends on the cell. At its one k-point, the perfect crystal's highest filled level lies 0.19 eV below the valence-band top, and the hole gains up to 0.26 eV by exchange with itself.", "At a charge of +4 it has in effect become P on Ca's site beside a vacancy of P. No barrier to that change was calculated, so a plain vacancy may persist, with other levels. Only the nearest neighbours are listed, so longer bonds may be left out."], "on_the_method": {"known_error": "This sort of defect wasn't checked systematically, but donors' levels deeper than 0.1 eV were 0.4 eV from measured ones on average, and anion vacancies' 0.2 eV."}}, "run_times": {"this_property": ["Our DFT code, r²SCAN DFPT permittivity and Born charges with their ground state (7 atoms, 100 k-points, 600-point k-mesh for the density and further k-points of its own for the field's response): 80 s on 4 vCPUs (AMD EPYC).", "Our DFT code, RPA@r²SCAN dielectric matrix at one q-point with its ground state (7 atoms, 9 k-points, 646 empty bands, 150 eV screening cutoff): 8 s on 16 vCPUs (AMD EPYC).", "Our DFT code, DD-RSH-CAM single point (7 atoms, 75 k-points): 36 s on 16 vCPUs (Intel Xeon).", "Our DFT code, DD-RSH-CAM's screened stand-in single point with band energies (7 atoms, 75 k-points, bands at 1 k-point): 17 s on 16 vCPUs (AMD EPYC).", "Our DFT code, r²SCAN single point (7 atoms, 75 k-points): 5 s on 4 vCPUs (Intel Xeon).", "Our DFT code, HSE06 single point with band energies (7 atoms, 75 k-points, bands at 1 k-point): 16 s on 16 vCPUs (AMD EPYC).", "Our DFT code, r²SCAN single point with band energies (7 atoms, 147 k-points, bands at 4 k-points): 6 s on 4 vCPUs (Intel Xeon).", "Our DFT code, r²SCAN DFPT Γ-point phonons, permittivity and Born charges with their ground state (7 atoms, 100 k-points, 600-point k-mesh for the density and further k-points of its own for the field's response): 45 s on 16 vCPUs (Intel Xeon).", "pydefect, finite-size charge corrections, 46 runs: 2 to 4 s each on 4 vCPUs, summing to 99 s.", "Its runs, timed or not, include those on the perfect crystal, and the semilocal search for the defect's structures."]}}